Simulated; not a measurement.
{"kind": "a ferroelectric domain wall in a random alloy", "material": "Al₀.₈₇₀Sc₀.₁₃₀N", "phase": "wurtzite (P6₃mc), whose non-polar parent has flat hexagonal layers. That phase is assumed, and needn't be the stable one, nor switch in practice", "condition": "on its own relaxed lattice", "wall": "180° wall on (21-30), an IDB* with a kink every 2½ cells, whose step moves those kinks", "method": "Plane-wave PAW DFT at 0 K, with no applied field and no zero-point energy, in the DFT code, whose builds are named with the runs below. The main method is r²SCAN+rVV10, on whose forces the structures were relaxed. The periodic cell has 216 sites and two walls, and is 28 Å long. It holds one random arrangement (number 1), with the guests spread evenly over the planes, and its lattice is the single domain's, relaxed in the host's shape. The wall's energy is the mean of four walls, from two cells in which the domains have changed places, so that the alloy's local preference for either domain cancels. One wall was then put at four places, 1.0 Å apart, which climbing elastic bands join. The learned potential PET-MAD proposed starts and steps. It relaxed 6 shaken copies of each single domain, 11 of each place of the wall and several starting paths for each band, and DFT tried the lowest. A copy of a single domain in which a row had reversed wasn't counted, though in a rich alloy one can be lower. The values in r²SCAN, PBEsol, LDA and HSE06 are single points on the main method's structures, stretched as each one's lattice of the pure host is, which tend to agree better than separate relaxations would. In a rich alloy the pure host's stretch leaves the other methods under stress. The DFT code's energies are on a shifted 2×2×1 k-mesh, at a cutoff of 540 eV (510 in HSE06). Its search for lower electronic states was on for each of those points, which were closed shells, without spin. Each step reverses only two columns, so its barrier goes by the few cations in those, and no mean is given.", "numerical_checks": "One arrangement in a small cell is only a sample. Along one series of AlScN the wall's energy strayed from a smooth trend by up to about 20%. Barriers hold only for the cell that is named, since in AlN eight lone defects' effects on one changed by 100% of their mean size, on average, in a cell of twice the area.", "series": ["The 180° wall on (21-30), an IDB* with a kink every 2½ cells, whose step moves those kinks, in AlN alloyed with Sc, in arrangement 1, changing the share of its Al that is replaced", "The 180° wall on (21-30), an IDB* with a kink every 2½ cells, whose step moves those kinks, in AlN with about 12% of its Al replaced, in arrangement 1, changing the guests"], "lab_check": "No measured barrier or binding energy was found, nor any directly measured wall energy, so those are unchecked. The main method met five of six marks on walls' structure and gap, which were set beforehand. At GaN's (10-10) wall one domain's Ga layers lie 7.5 pm along c from the other's N layers, against a measured 8 ± 1 (7% less), and the wall expands by 4.7 pm, against 0 ± 4, which is the miss (1.7% of the planes' spacing; Labat et al., doi:10.1021/acsnano.5b03857). That plane is lower than (11-20), as is seen. The gap there is unchanged within 0.4%, where luminescence suggests a fall of 0.55% (arXiv:1607.04036). That met its mark only barely, so small changes of a gap shouldn't be trusted. In GaN with 31% Sc, the steps between facing columns are 2% larger for the metals, and 15% smaller for N, than those imaged in a film that its authors modelled at that share (arXiv:2312.08645).", "wall_energy_mJ_per_m2": {"r²SCAN+rVV10": 251, "r²SCAN": 240, "PBEsol": 238, "LDA": 250, "HSE06": 239}, "agreement": "The methods agree on the sign of the wall's energy, and span 5% of the largest value.", "frame": "The wall lies in the xy plane, with the domain A above it and B below, and a step moves it upwards, so that B grows. From the non-polar parent, A's cations are shifted against its anions towards +x, and B's towards −x, and at a 90° wall both towards +z as well. A row is a line of atoms along x.", "steps": [{"band": 1, "cations_in_the_rows_that_reverse": {"Al": 3, "Sc": 1}, "barrier_upwards_and_downwards_eV": {"r²SCAN+rVV10": [0.863, 0.729], "r²SCAN": [0.871, 0.743], "PBEsol": [0.783, 0.674], "LDA": [0.808, 0.697], "HSE06": [0.856, 0.728]}}, {"band": 2, "cations_in_the_rows_that_reverse": {"Al": 3, "Sc": 1}, "barrier_upwards_and_downwards_eV": {"r²SCAN+rVV10": [0.799, 0.905], "r²SCAN": [0.807, 0.913], "PBEsol": [0.738, 0.825], "LDA": [0.764, 0.851], "HSE06": [0.795, 0.9]}}, {"band": 3, "cations_in_the_rows_that_reverse": {"Al": 4}, "barrier_upwards_and_downwards_eV": {"r²SCAN+rVV10": [1.035, 0.925], "r²SCAN": [1.02, 0.918], "PBEsol": [0.941, 0.828], "LDA": [0.991, 0.872], "HSE06": [0.993, 0.885]}}], "in_r²SCAN+rVV10": {"lattice_Å": {"a": 3.16, "c": 5.003}, "shift_between_the_domains_as_a_share_of_the_pure_host's": 0.979, "wall's_area_in_the_cell_Å2": 83.7, "pure_host's_wall_energy_mJ_per_m2": 292, "bonds_and_charges": {"about": "An ion's neighbours are the counter-ions within 1.27 times the mean of its three shortest bonds.", "in_a_single_domain": {"Al": {"ions_by_number_of_neighbours": {"4": 94}, "shortest_mean_longest_bond_Å": [1.845, 1.898, 1.978], "least_and_most_Bader_charge": [2.49, 2.5]}, "N": {"least_and_most_Bader_charge": [-2.5, -1.98]}, "Sc": {"ions_by_number_of_neighbours": {"4": 14}, "shortest_mean_longest_bond_Å": [2.017, 2.056, 2.104], "least_and_most_Bader_charge": [1.87, 1.89]}}, "within_2.9_Å_of_the_walls": {"Al": {"ions_by_number_of_neighbours": {"4": 41}, "shortest_mean_longest_bond_Å": [1.831, 1.894, 1.99], "least_and_most_Bader_charge": [2.5, 2.5]}, "N": {"least_and_most_Bader_charge": [-2.51, -2.0]}, "Sc": {"ions_by_number_of_neighbours": {"4": 7}, "shortest_mean_longest_bond_Å": [2.005, 2.053, 2.142], "least_and_most_Bader_charge": [1.87, 1.88]}}}}, "gap_on_the_k-mesh,_which_misses_Γ,_in_a_single_domain_and_with_the_walls_eV": {"r²SCAN+rVV10": [4.55, 4.47], "HSE06": [5.48, 5.39]}, "structure_in_r²SCAN+rVV10": {"about": "The atoms within 2.9 Å of the plane where the domains were joined, in Å.", "cell": [[10.007, 0.0, 0.0], [0.0, 8.362, 0.0], [0.058, 2.916, 28.006]], "atoms": ["Al -0.411 2.394 -2.790", "N 2.661 2.371 -2.840", "Al 4.567 2.443 -2.851", "N 7.704 2.417 -2.806", "Al 2.070 4.116 -2.478", "N 0.167 4.175 -2.448", "Al 7.076 4.171 -2.420", "N 5.179 4.200 -2.425", "Al -0.509 7.774 -1.765", "N 2.719 7.897 -1.806", "Sc 4.759 7.763 -1.828", "N 7.543 7.757 -1.776", "Al 2.082 1.221 -1.464", "N 0.136 1.177 -1.437", "Al 7.128 1.236 -1.462", "N 5.243 1.329 -1.561", "Al -0.431 4.788 -0.754", "N 2.667 4.615 -0.784", "Al 4.581 4.746 -0.712", "N 7.650 4.766 -0.727", "Sc 2.164 6.559 -0.401", "N 0.038 6.578 -0.425", "Al 7.090 6.518 -0.378", "N 5.134 6.468 -0.260", "Al 0.252 1.774 0.369", "N 2.230 1.745 0.372", "Sc 5.143 1.777 0.410", "N 7.261 1.771 0.351", "Al 2.725 3.511 0.733", "N -0.307 3.530 0.671", "Al 7.778 3.529 0.712", "N 4.632 3.677 0.820", "Al 0.160 7.185 1.368", "N 2.052 7.263 1.491", "Al 5.304 7.121 1.499", "N 7.219 7.184 1.379", "Al 2.722 0.581 1.813", "N -0.334 0.608 1.750", "Al 7.777 0.589 1.719", "N 4.602 0.442 1.901", "Al 0.223 4.120 2.375", "N 2.100 4.013 2.421", "Al 5.303 4.163 2.479", "N 7.199 4.149 2.416", "Sc 2.749 5.930 2.829", "N -0.365 5.895 2.604", "Al 7.749 5.955 2.702", "N 4.818 5.932 2.854"]}, "run_times": ["r²SCAN+rVV10 relaxation of the unit cell, with starts or steps proposed by the learned potential PET-MAD, and its Berry phases (4 atoms): 26 s on 8 vCPUs (AMD EPYC).", "r²SCAN+rVV10 relaxations and elastic bands of a clean wall in the DFT code, with starts or steps proposed by the learned potential PET-MAD (108 atoms): 710 s on 8 vCPUs (AMD EPYC).", "r²SCAN+rVV10 single points, with a search for lower electronic states (108 atoms): 142 s on 8 vCPUs (AMD EPYC).", "r²SCAN+rVV10 relaxations of the alloy's two single domains, in the DFT code, with starts or steps proposed by the learned potential PET-MAD (216 atoms): 370 s on 8 vCPUs (AMD EPYC).", "r²SCAN+rVV10 relaxations of the alloy with the wall at one place, in the DFT code, with starts or steps proposed by the learned potential PET-MAD, 5 runs (216 atoms): 164 to 308 s each on 8 vCPUs (AMD EPYC).", "r²SCAN+rVV10 elastic bands of one step of the wall, in the DFT code, with starts or steps proposed by the learned potential PET-MAD, 3 runs (216 atoms): 1,016 to 1,903 s each on 8 vCPUs (AMD EPYC).", "r²SCAN+rVV10 single points, with a search for lower electronic states (216 atoms): 780 s on 16 vCPUs (AMD EPYC).", "r²SCAN relaxation of the unit cell, with starts or steps proposed by the learned potential PET-MAD, and its Berry phases (4 atoms): 22 s on 8 vCPUs (AMD EPYC).", "r²SCAN single points, with a search for lower electronic states (216 atoms): 962 s on 16 vCPUs (AMD EPYC).", "PBEsol relaxation of the unit cell, with starts or steps proposed by the learned potential PET-MAD, and its Berry phases (4 atoms): 20 s on 8 vCPUs (AMD EPYC).", "PBEsol single points, with a search for lower electronic states (216 atoms): 195 s on 16 vCPUs (AMD EPYC).", "LDA relaxation of the unit cell, with starts or steps proposed by the learned potential PET-MAD, and its Berry phases (4 atoms): 17 s on 8 vCPUs (AMD EPYC).", "LDA single points, with a search for lower electronic states (216 atoms): 264 s on 16 vCPUs (AMD EPYC).", "HSE06 relaxation of the unit cell, with starts or steps proposed by the learned potential PET-MAD (4 atoms): 19 s on 8 vCPUs (AMD EPYC).", "HSE06 single points, with a search for lower electronic states (216 atoms): 132 s on one H200."]}